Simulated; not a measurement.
{"formula": "NiCuAl", "space_group": "P6_3/mmc", "property": "relaxed structure and formation energy", "method": {"name": "r²SCAN", "program": "dft", "known_error": "On alloys and other crystals with few anions or none in our tests, it missed measured formation enthalpies by 0.05 eV per atom and volumes by 1.5% on average. Its competing phases and elements may have used any of our builds. Put on one zero, their energies agreed within 0.13 meV per atom in nine of ten, but about one magnetic run in fifty ended in another state."}, "notes": ["A learned potential took the relaxation's first steps, and DFT finished it. No distortion of lower symmetry was looked for, except any that an order of spins or orbitals brings, so the crystal may be unstable against one.", "The hull is built from a list of measured and predicted phases of these elements, in the same method. Most of those were relaxed by a learned potential and then loosely by DFT, which in a few left the potential's cell as it was.", "In our tests the cohesive energies of 22 transition metals missed by 0.4 eV per atom on average, and a compound carries its elements' errors in proportion.", "The states at the Fermi level are averaged over about 0.1 eV.", "The formation energy is relative to ferromagnetic fcc Ni, fcc Cu and fcc Al."], "values": {"formation_energy_eV_per_atom": -0.358, "energy_above_hull_meV_per_atom": 93, "cohesive_energy_eV_per_atom": 4.4, "band_gap_eV": 0.0, "states_at_fermi_level_per_eV_per_atom": 0.4, "unenhanced_sommerfeld_coefficient_mJ_per_K2_per_mol_of_atoms": 0.94, "density_g_per_cm3": 6.99, "volume_Å3_per_atom": 11.82, "magnetic_order": "none", "dimensions_of_bonding": 3, "is_polar": false, "nearest_neighbours_Å": {"Ni–Al": 2.35, "Cu–Cu": 2.48}, "neighbours": {"Ni": "5 Al (3 at 2.35 and 2 at 2.48 Å) and 6 Cu at 2.65 Å", "Cu": "2 Cu at 2.48 Å, 6 Ni at 2.65 Å and 6 Al at 2.65 Å", "Al": "5 Ni (3 at 2.35 and 2 at 2.48 Å) and 6 Cu at 2.65 Å"}, "shortest_distances_of_other_pairs_Å": {"Ni–Ni": 3.41, "Al–Al": 3.41}, "lowest_mixture_of_other_formulas": [{"formula": "NiAl", "space_group": "Pm-3m", "share_of_atoms": 0.667, "formation_energy_eV_per_atom": -0.676, "structure_is_from": "the Materials Project"}, {"formula": "Cu", "share_of_atoms": 0.333}], "energy_above_that_mixture_meV_per_atom": 93}, "structure": {"cell": {"a": 4.062, "c": 4.964}, "sites": [["Ni", "2c", "1/3", "2/3", 0.25], ["Cu", "2a", 0, 0, 0], ["Al", "2d", "1/3", "2/3", 0.75]], "relaxed_in": "r²SCAN", "before_relaxation": {"source": "a calculated one from the Alexandria database", "space_group": "P6_3/mmc", "cell": {"a": 4.107, "c": 5.018}, "sites": [["Ni", "2c", "1/3", "2/3", 0.25], ["Cu", "2a", 0, 0, 0], ["Al", "2d", "1/3", "2/3", 0.75]]}}, "notes_on_the_results": {"notes": ["Another structure of this formula, one from Alexandria in space group Cmcm, lies 56 meV per atom below the crystal. That structure has a formation energy of −0.413 eV per atom and 11.7 Å³ per atom, and is listed with 6 atoms in its primitive cell. On its own mesh of k-points, that structure's gap is zero in r²SCAN.", "No lower state came from starting with parallel or opposed spins."]}, "run_times": {"relaxation_and_ground_state": ["The learned potential PET-OMat, first guess at the structure, which DFT may not use (6 atoms): 7 s on 4 vCPUs (AMD EPYC).", "r²SCAN single point, 11 runs: from 6 s (6 atoms, 648 k-points, light settings) to 47 s (12 atoms, 324 k-points, spin-polarised, light settings) on 4 vCPUs (Intel Xeon), summing to 2.4 min.", "r²SCAN single point, 3 runs (12 atoms, spin-polarised, light settings): from 17 s (350 k-points) to 25 s (432 k-points) on 16 vCPUs (Intel Xeon), summing to 60 s.", "r²SCAN relaxation, 2 runs (6 atoms): 19 s (648 k-points, 5 steps) and 19 s (1,440 k-points, 4 steps) on 4 vCPUs (Intel Xeon).", "r²SCAN single point with band energies (6 atoms, 800 k-points, bands at 228 k-points): 15 s on 4 vCPUs (Intel Xeon).", "Together these used 30 vCPU-minutes."]}}